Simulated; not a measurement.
{"formula": "K9BiP4S16", "space_group": "P2_12_12", "property": "effective masses", "method": {"name": "r²SCAN+rVV10 without spin–orbit coupling or phonons, as the bare bands' conductivity masses, averaged over each edge's carriers at 300 K", "program": "The DFT code and BoltzTraP2 26.3.1"}, "notes": ["A carrier's mass is the harmonic mean over directions.", "The distance to the next band is the least at one k-point, among the states within 0.1 eV of the edge.", "A density-of-states mass gives the effective density of states at 300 K, and can lie under the conductivity mass where a band isn't parabolic.", "Spin–orbit coupling on its heavy atoms can change the masses markedly.", "Values are capped at 50 mₑ. A heavier mass is only rough, and the interpolation's noise can make it far too light.", "Coordinates of k are in the reciprocal axes of the conventional cell.", "The remaining notes are on the crystal's structure and ground state.", "Without spin–orbit coupling, the gap in r²SCAN+rVV10 of a compound of Pb, Bi or Po can be far wider than the real one, as it is in PbTe and Bi₂Te₃.", "With spin–orbit coupling a gap in r²SCAN+rVV10 is usually too narrow, so it needn't be nearer the real one than the gap without."], "caution": "Some of these results are doubtful; see the notes after them.", "values": {"electron_mass_mₑ": 16, "electron_masses_by_direction_mₑ": {"along a": 7.2, "along b": 23, "along c": "over 50"}, "electron_density_of_states_mass_mₑ": 8.4, "effective_density_of_conduction_states_at_300_K_per_cm3": 6.1e+20, "conduction_bottom_at": "zone-boundary point k = (0, 0, 0.5)", "distance_to_the_next_conduction_band_eV": 0.0, "hole_mass_mₑ": 4.5, "hole_masses_by_direction_mₑ": {"along a": 2.4, "along b": 5.3, "along c": 16}, "hole_density_of_states_mass_mₑ": 3.7, "effective_density_of_valence_states_at_300_K_per_cm3": 1.8e+20, "valence_top_at": "Γ", "distance_to_the_next_valence_band_eV": 0.0}, "structure": {"cell": {"a": 8.846, "b": 18.166, "c": 9.619}, "sites": [["K", "2a", 0, 0, 0.2318], ["K", "4c", 0.0047, 0.7492, 0.7516], ["K", "4c", 0.0292, 0.7737, 0.2384], ["K", "4c", 0.1265, 0.5889, 0.5177], ["K", "4c", 0.1421, 0.4238, 0.0051], ["Bi", "2a", 0, 0, 0.7242], ["P", "4c", 0.213, 0.8775, 0.5075], ["P", "4c", 0.2256, 0.1381, 0.9796], ["S", "4c", 0.0017, 0.1048, 0.9481], ["S", "4c", 0.0203, 0.1101, 0.5159], ["S", "4c", 0.1513, 0.607, 0.1876], ["S", "4c", 0.1913, 0.5871, 0.8481], ["S", "4c", 0.2013, 0.4172, 0.6727], ["S", "4c", 0.2067, 0.444, 0.3345], ["S", "4c", 0.2268, 0.2491, 1.0068], ["S", "4c", 0.2283, 0.2705, 0.4725]], "relaxed_in": "r²SCAN+rVV10", "starting_structure": "a measured one from the Crystallography Open Database"}, "ground_state": {"method": "r²SCAN+rVV10", "program": "dft", "energy_above_hull_meV_per_atom": 0, "magnetic_order": "none"}, "notes_on_the_results": {"notes": ["The conduction band comes within 0.02 eV of its bottom at Γ too.", "Electrons, whose edge lies at the zone-boundary point k = (0, 0, 0.5): 7.25 mₑ along a, 23.2 along b and 83 along c, with a harmonic mean of 15.5. Their band comes within 0.02 eV of that edge at Γ, where the gap counts as direct. Their density-of-states mass, with all bands and valleys, is 8.43 mₑ. At the edge's own wavevector, the next band lies 0.03 eV higher. Among the states within 0.1 eV of the edge, that vertical distance falls to zero.", "The remaining notes are on the crystal's structure and ground state.", "The ground state's band edges weren't searched for again with spin–orbit coupling, so its gap with that may be too wide."], "on_the_method": {"known_error": "We have no test on bands as narrow as its electrons' and holes', whose masses depend strongly on the functional, and whose real carriers often hop as small polarons."}}, "run_times": {"this_property": ["r²SCAN+rVV10 single point with band energies, 5 runs (60 atoms, 8 k-points): from 36 s (bands at 16 k-points) to 9.0 min (bands at 320 k-points) on 16 vCPUs (AMD EPYC), summing to 22 min.", "BoltzTraP2, band interpolation and Boltzmann transport (60 atoms, 18 bands, 154 irreducible k-points): 4 s on 4 vCPUs (AMD EPYC).", "Together these used 5.9 vCPU-hours."]}}